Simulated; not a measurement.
{"title": "The residual resistivity of PdSi (MnP type) with a long-range order of 0.75", "composition, at.%": {"Si": 50.0, "Pd": 50.0}, "the perfect crystal": "PdSi (MnP type), Pnma (62)", "series": ["The residual resistivity of PdSi (MnP type) as it loses its order", "The residual resistivity of silicides with a long-range order of about 0.75"], "method": "The Kubo–Greenwood formula, summed by our own script on the levels and velocities of plane-wave PAW DFT in VASP 6.6.1, in r²SCAN, PBEsol and LDA, all on structures that PBEsol relaxed at 400 eV on 2×2×2 k-points. Each method has one self-consistent run on each cell, on 8 other inequivalent k-points, at 400 eV, with a Gaussian smearing of 0.1 eV and the PBE PAW datasets Si and Pd. These cells have no spin, since PBEsol, begun with parallel moments, had kept none over 0.15 μB by the end of its relaxation, though its iterations can lose weak ones. A periodic cell conducts perfectly by itself, so each one's conductivity, as a mean over directions, was summed with an added scattering rate η of 0.1 to 0.5 eV (a Lorentzian's half width), and fitted to 1/(ρ + aη) + cη. The result is the cells' mean ρ, and the extrapolation is our own. The atoms are at rest, so it leaves out phonons, as well as grain boundaries, surfaces, spin–orbit coupling and localisation beyond the cell.", "structures found by": "Three supercells of different shapes each had 96 Si and 96 Pd sites. In each, 12 random atoms of each element swapped places. The long-range order is 1 less the shares of each element's sites that hold the other, so that 0 is random. Each cell was shaken and relaxed on the learned potential PET-MAD, and PBEsol then relaxed its atoms and its cell. The disorder is frozen in, and wasn't annealed. We didn't calculate whether the crystal would hold so much, or would hold it in this form, so a real film may instead have other defects, clusters or a second phase.", "our tests": "We compared about 680 of our results with about 3 defects for each 100 sites, in PBEsol, with the dilute limit by another method and program, which they needn't match exactly. In hosts with ample carriers, about 530 defects with no spin gave a median of 0.99 times that limit, with four fifths between 0.78 and 1.22 times, and all between 0.3 and 2.5. Another 70 weak scatterers, whose limit is under 5 µΩ·cm, gave 0.8 to 2.3 times, and 34 that were run with spin 0.2 to 1.9. In semimetals and other hosts with few carriers, 46 gave 0.1 to 3.3 times. That leaves out the cases that we call unresolved and ten whose guests lay in another place, and no larger amount was compared. The functionals share these errors, so their spread is no bound on them.", "lab check": "This method narrowly passed its lab check on crystals. r²SCAN (or PBEsol, for three with moments) was off by a factor of 1.32 on average, where our limit for passing is 1.35, against the measured residual resistivities of 21 crystals with 2 to 26% of vacancies or solutes. It gave 0.6 to 1.3 times the measured value, but 3.5 times for one nitride whose perfect crystal is unstable. It put in the right order all ten pairs that differ only in amount, and whose measured values differ by over 20%. None had interstitials or exchanged atoms, and none was of NiAl, TiN, Ru, Mo, Rh or Ir.", "doubts": ["Some of these results are doubtful; see the notes after them."], "results": {"r²SCAN": {"the residual resistivity, in µΩ·cm": 149, "the same from each cell alone, µΩ·cm": [140, 166, 142], "the same from η of 0.2 to 0.6 eV, µΩ·cm": 150, "the same for the perfect crystal, which should give zero, µΩ·cm": 1.4, "states at the Fermi level, per eV and atom": 0.28, "the perfect crystal's states there": 0.26, "energy over the perfect crystal, eV per atom": 0.144}, "PBEsol": {"the residual resistivity, in µΩ·cm": 143, "the same from each cell alone, µΩ·cm": [134, 158, 137], "the same from η of 0.2 to 0.6 eV, µΩ·cm": 144, "the same for the perfect crystal, which should give zero, µΩ·cm": 1.7, "states at the Fermi level, per eV and atom": 0.3, "the perfect crystal's states there": 0.27, "energy over the perfect crystal, eV per atom": 0.148}, "LDA": {"the residual resistivity, in µΩ·cm": 142, "the same from each cell alone, µΩ·cm": [133, 156, 136], "the same from η of 0.2 to 0.6 eV, µΩ·cm": 143, "the same for the perfect crystal, which should give zero, µΩ·cm": 1.7, "states at the Fermi level, per eV and atom": 0.3, "the perfect crystal's states there": 0.27, "energy over the perfect crystal, eV per atom": 0.155}}, "the methods' range, as % of their mean": 5, "each element's rough share of the states at the Fermi level within the atoms' spheres, in r²SCAN, %": {"Si": 26, "Pd": 74}, "the relaxed cells, in PBEsol": {"density, g/cm³": 7.57, "the perfect crystal's density, g/cm³": 7.69, "swelling over the perfect crystal with as many sites, % by volume (unsure by 0.5 points or more)": 1.5, "the largest principal strain of any cell against the perfect crystal, at equal volumes, % (unsure by up to 2 points)": 4.8, "rms move of the atoms from their sites, Å": 0.39, "shortest and typical distance from an atom of the first element to the nearest of the second, Å": {"Pd–Pd": [2.59, 2.77], "Pd–Si": [2.27, 2.41], "Si–Si": [2.3, 2.59]}}, "the first cell": {"vectors, Å": [[5.619, 0.028, -12.648], [11.23, 6.611, 6.303], [5.628, -13.274, 0.04]], "atoms, Å": [["Si", 6.46, 0.67, -8.97], ["Si", 15.7, -10.54, -9.9], ["Si", 9.34, 0.93, -6.87], ["Si", 7.52, -10.58, 0.39], ["Si", 11.32, -12.08, -11.51], ["Si", 12.13, -9.05, -9.09], ["Si", 15.2, -8.63, -7.24], ["Si", 7.49, -7.32, 0.41], ["Si", 10.24, -4.24, -3.51], ["Si", 9.42, -5.55, -0.31], ["Si", 7.06, -4.62, -5.42], ["Si", 12.07, -5.46, -9.13], ["Si", 10.26, -4.42, 2.88], ["Si", 7.56, -3.84, 0.38], ["Si", 6.7, -2.52, -2.57], ["Si", 10.16, -0.75, -3.83], ["Si", 7.26, -0.92, -5.63], ["Si", 12.19, -2.55, -9.09], ["Si", 10.34, -1.06, 2.85], ["Si", 15.08, -2.5, -6.83], ["Si", 6.48, 0.82, -2.85], ["Si", 10.07, 2.43, -3.56], ["Si", 9.6, 0.29, -0.48], ["Si", 13.0, -10.73, -6.0], ["Si", 12.05, 0.85, -9.05], ["Si", 10.35, 2.58, 2.78], ["Si", 14.89, 1.14, -6.66], ["Si", 7.35, 2.3, 0.38], ["Si", 8.72, 0.68, 2.28], ["Si", 12.22, -9.16, -2.58], ["Si", 15.86, -7.64, -3.39], ["Si", 9.46, 3.94, -0.47], ["Si", 13.24, -7.31, -6.05], ["Si", 11.38, -8.95, -5.04], ["Si", 12.34, -9.1, 3.53], ["Si", 15.94, -7.45, 2.52], ["Si", 13.18, -7.41, 0.59], ["Si", 12.33, -5.67, -2.59], ["Si", 16.0, -4.32, -3.78], ["Si", 14.97, -5.63, -0.37], ["Si", 13.44, -4.44, -5.91], ["Si", 12.27, -6.0, 3.65], ["Si", 15.92, -4.11, 2.77], ["Si", 20.6, -5.9, -6.9], ["Si", 12.3, -2.68, -2.96], ["Si", 15.91, -0.91, -3.63], ["Si", 15.16, -2.65, -0.41], ["Si", 13.07, -0.76, -5.96], ["Si", 11.07, -2.57, -5.12], ["Si", 12.35, -2.49, 3.57], ["Si", 4.82, -7.31, -3.54], ["Si", 15.13, -2.43, 5.83], ["Si", 12.88, -1.51, 0.17], ["Si", 12.19, 0.76, -2.99], ["Si", 15.9, 2.2, -3.34], ["Si", 14.77, 0.87, -0.91], ["Si", 12.3, 0.88, 3.7], ["Si", 4.52, -4.06, -3.23], ["Si", 3.85, -5.71, -0.35], ["Si", 13.68, 0.19, 1.76], ["Si", 11.96, 4.13, -2.31], ["Si", 15.91, 5.96, -3.95], ["Si", 10.9, 3.65, -5.42], ["Si", 5.78, -1.2, -7.44], ["Si", 14.36, 3.92, -4.17], ["Si", 12.18, 4.13, 3.57], ["Si", 4.53, -0.9, -3.55], ["Si", 3.86, -2.4, -0.1], ["Si", 13.23, 5.41, 0.22], ["Si", 17.87, -5.84, -2.83], ["Si", 10.26, -10.64, -9.91], ["Si", 9.58, -12.72, -7.03], ["Si", 18.82, -3.97, -5.99], ["Si", 17.2, -5.79, -5.34], ["Si", 6.97, -12.35, -2.81], ["Si", 10.26, -10.57, -3.52], ["Si", 3.66, 0.85, -0.45], ["Si", 7.56, -10.66, -5.93], ["Si", 8.44, -12.55, -4.83], ["Si", 17.92, -2.47, -2.76], ["Si", 10.29, -7.29, -9.86], ["Si", 9.42, -9.11, -6.73], ["Si", 18.67, -0.79, -5.95], ["Si", 6.66, -9.0, -2.69], ["Si", 10.43, -7.42, -3.39], ["Si", 9.49, -9.01, -0.3], ["Si", 7.41, -7.42, -5.89], ["Si", 11.33, -7.29, -1.03], ["Si", 6.65, -5.97, -9.09], ["Si", 9.61, -5.75, -6.63], ["Si", 7.48, -4.07, -12.02], ["Si", 6.67, -2.85, -8.9], ["Si", 10.29, -0.85, -9.94], ["Si", 9.16, -2.71, -6.79], ["Si", 1.44, -0.94, 0.46], ["Si", 8.45, -0.88, -8.16], ["Pd", 11.04, 2.54, -7.68], ["Pd", 8.16, 0.89, -10.79], ["Pd", 13.88, -10.6, -8.3], ["Pd", 10.46, -7.53, 3.25], ["Pd", 11.28, -8.94, -11.45], ["Pd", 17.49, -7.82, -7.1], ["Pd", 8.39, -9.01, 1.94], ["Pd", 13.56, -7.28, -8.45], ["Pd", 6.38, -5.57, -3.11], ["Pd", 4.63, -5.48, -5.14], ["Pd", 11.12, -3.99, -1.29], ["Pd", 8.73, -6.01, -4.42], ["Pd", 8.38, -4.23, -2.01], ["Pd", 15.31, -6.09, -6.7], ["Pd", 5.72, -5.85, 1.15], ["Pd", 16.96, -4.06, -7.57], ["Pd", 8.41, -5.66, 1.93], ["Pd", 14.0, -4.2, -8.23], ["Pd", 9.2, -2.19, -0.35], ["Pd", 5.65, -2.63, -4.87], ["Pd", 11.33, -0.94, -1.6], ["Pd", 8.41, -2.69, -4.44], ["Pd", 8.28, -0.68, -2.35], ["Pd", 7.55, -0.1, 0.46], ["Pd", 5.89, -2.19, 1.14], ["Pd", 16.84, -0.81, -7.52], ["Pd", 8.5, -2.56, 2.24], ["Pd", 14.05, -0.68, -8.23], ["Pd", 5.38, 0.92, -5.04], ["Pd", 11.04, 2.12, -1.28], ["Pd", 8.31, 0.95, -4.57], ["Pd", 8.26, 2.36, -1.98], ["Pd", 5.3, 0.99, 1.34], ["Pd", 11.16, 2.47, 5.15], ["Pd", 8.34, 2.33, 4.08], ["Pd", 16.83, -7.26, -1.02], ["Pd", 13.95, -9.1, -4.43], ["Pd", 14.03, -7.56, -1.76], ["Pd", 14.79, 5.13, -6.12], ["Pd", 11.38, -9.23, 1.17], ["Pd", 11.27, 6.01, 4.8], ["Pd", 8.51, 4.0, 1.8], ["Pd", 14.17, -7.54, 4.08], ["Pd", 11.47, -5.81, -5.02], ["Pd", 16.95, -4.18, -1.27], ["Pd", 14.14, -6.07, -4.18], ["Pd", 14.23, -4.09, -2.23], ["Pd", 13.28, -3.97, 0.28], ["Pd", 11.32, -5.83, 1.15], ["Pd", 5.64, -10.82, -1.19], ["Pd", 14.17, -5.77, 2.03], ["Pd", 14.08, -4.14, 4.36], ["Pd", 16.8, -0.86, -1.17], ["Pd", 14.15, -2.51, -4.55], ["Pd", 14.08, -1.11, -2.03], ["Pd", 11.21, -2.72, 1.44], ["Pd", 5.59, -7.42, -1.19], ["Pd", 14.32, -2.29, 2.13], ["Pd", 14.06, -0.74, 4.39], ["Pd", 13.18, 2.89, -5.93], ["Pd", 11.2, 0.93, -5.26], ["Pd", 5.69, -4.53, -7.43], ["Pd", 14.13, 0.65, -4.36], ["Pd", 13.73, 2.54, -2.32], ["Pd", 13.31, 2.15, 0.44], ["Pd", 11.16, 0.74, 1.43], ["Pd", 5.53, -3.98, -0.98], ["Pd", 2.69, -3.96, -1.69], ["Pd", 15.09, 4.12, -0.57], ["Pd", 17.98, -7.96, -4.49], ["Pd", 13.97, 5.79, -2.35], ["Pd", 11.29, 4.09, 1.12], ["Pd", 5.48, -0.73, -1.3], ["Pd", 14.08, 4.1, 2.16], ["Pd", 2.73, -0.96, -1.76], ["Pd", 11.13, -10.78, -7.55], ["Pd", 19.71, -5.68, -4.55], ["Pd", 8.43, -10.81, -8.32], ["Pd", 16.95, -5.65, 1.25], ["Pd", 11.13, -10.9, -1.17], ["Pd", 8.43, -10.56, -1.9], ["Pd", 16.96, -2.48, -5.16], ["Pd", 11.12, -7.46, -7.42], ["Pd", 19.75, -2.37, -4.37], ["Pd", 8.45, -7.39, -8.23], ["Pd", 16.98, -2.51, 1.22], ["Pd", 8.49, -8.96, -4.33], ["Pd", 8.49, -7.36, -1.81], ["Pd", 10.37, -3.93, -9.8], ["Pd", 16.87, 0.84, -5.13], ["Pd", 11.32, -3.9, -7.16], ["Pd", 8.45, -5.88, -10.71], ["Pd", 8.35, -4.47, -8.15], ["Pd", 16.88, 3.9, -4.82], ["Pd", 11.21, -0.91, -7.54], ["Pd", 8.34, -2.15, -10.52]]}, "notes_on_the_results": {"doubts": ["A cell changed its shape by 5%, which a film's surroundings might not allow."]}, "run_times": ["relaxations with the learned potential PET-MAD, and not DFT, 4 runs (192 atoms): 26 to 828 s each on 4 vCPUs (AMD EPYC).", "PBEsol test for moments, in VASP, 4 runs (192 atoms): 823 to 1,788 s each on 32 vCPUs (AMD EPYC, Intel Xeon).", "PBEsol relaxation, in VASP, 6 runs (192 atoms): 708 to 5,768 s each on 32 vCPUs (AMD EPYC, Intel Xeon).", "r²SCAN single point with optical matrix elements, in VASP, 6 runs (192 atoms): 1,732 to 3,110 s each on 32 vCPUs (AMD EPYC).", "PBEsol single point with optical matrix elements, in VASP, 6 runs (192 atoms): 890 to 3,034 s each on 32 vCPUs (AMD EPYC, Intel Xeon).", "LDA single point with optical matrix elements, in VASP, 6 runs (192 atoms): 885 to 1,760 s each on 32 vCPUs (AMD EPYC, Intel Xeon)."]}